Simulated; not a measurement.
{"formula": "Gd3Co11B4", "space_group": "P6/mmm", "property": "magnetic ground state among collinear orders", "method": {"name": "r²SCAN", "program": "dft", "known_error": "On metals of V to Ni other than oxides and halides in our tests, it told rightly whether a magnet has a net moment or is an antiferromagnet in 82 of 96, made strong magnets' net moments 14% too large on average, and gave moments to 13 of 22 that have no magnetic order. Its competing phases and elements may have used any of our builds. Put on one zero, their energies agreed within 0.13 meV per atom in nine of ten, but about one magnetic run in fifty ended in another state."}, "notes": ["The moments are spins alone, and a site's is that within a sphere whose radius is about 0.4 of its atom's shortest bond.", "A label such as Gd1 counts that element's sites, in the structure's order.", "The polarisation is averaged over about 0.1 eV.", "Moments that are too large can reverse the polarisation's sign, as they do in iron.", "r²SCAN puts the magnetic metals Cr, Fe and Co too low in energy beside many of their compounds, so one that has been made can seem unstable, most of all where that element is among its competing phases.", "In our tests r²SCAN made most magnetic metals' net moments too large, a few by over half. A weak moment can be several times too large, and even a large one may not be real."], "caution": "Some of these results are doubtful; see the notes after them.", "structure": {"cell": {"a": 5.059, "c": 9.677}, "sites": [["Gd", "1a", 0, 0, 0], ["Gd", "2e", 0, 0, 0.3442], ["Co", "2c", "1/3", "2/3", 0], ["Co", "3g", 0.5, 0, 0.5], ["Co", "6i", 0.5, 0, 0.2], ["B", "4h", "1/3", "2/3", 0.3524]], "relaxed_in": "r²SCAN", "starting_structure": "a calculated one from the Materials Project"}, "values": {"magnetic_order": "ferrimagnetic", "kind_of_order_is_decided_in_this_method": false, "net_moment_μB_per_formula_unit": 10.71, "magnetisation_T": 0.58, "site_moments_μB": {"Gd1": 7.3, "Gd2": 7.16, "Co1": -1.96, "Co2": -0.18, "Co3": -1.41}, "list_of_orders": [{"order": "the ground state's order (spins opposed in none of the Co1–Co3 pairs at 2.42 Å, none of the Co3–Co3 pairs at 5.75 Å, none of the Gd2–Gd2 pairs at 3.00 Å, none of the Gd1–Gd2 pairs at 3.31 Å and all of the Co3–Gd2 pairs at 2.88 Å)", "energy_meV_per_magnetic_atom": -58}, {"order": "spins opposed in none of the Co1–Co3 pairs at 2.42 Å, all of the Co3–Co3 pairs at 5.75 Å, all of the Gd2–Gd2 pairs at 3.00 Å, none of the Gd1–Gd2 pairs at 3.31 Å and all of the Co3–Gd2 pairs at 2.88 Å", "energy_meV_per_magnetic_atom": -50}, {"order": "spins opposed in none of the Co1–Co3 pairs at 2.42 Å, none of the Co3–Co3 pairs at 5.75 Å, all of the Gd2–Gd2 pairs at 3.00 Å, half of the Gd1–Gd2 pairs at 3.31 Å and half of the Co3–Gd2 pairs at 2.88 Å", "energy_meV_per_magnetic_atom": -42}, {"order": "parallel spins", "energy_meV_per_magnetic_atom": 0}, {"order": "spins opposed in all of the Co1–Co3 pairs at 2.42 Å, none of the Co3–Co3 pairs at 5.75 Å, none of the Gd2–Gd2 pairs at 3.00 Å, none of the Gd1–Gd2 pairs at 3.31 Å and all of the Co3–Gd2 pairs at 2.88 Å (1.1 μB on Co)", "energy_meV_per_magnetic_atom": 115}]}, "measured": ["Measured: saturation moment per atom 0.605 μB.", "Measured: saturation moment per atom 0.633 μB."], "ground_state": {"method": "r²SCAN", "program": "dft", "energy_above_hull_meV_per_atom": 35}, "notes_on_the_results": {"notes": ["By their coarse meshes of k-points, the list's energies can be several meV off.", "The magnetic order is undecided, since the lowest states are too close to rank with confidence. One of them has opposed spins and no net moment, and the values are for another. Spins are parallel out to 2.53 Å, and opposed in all of the Co3–Gd2 pairs at 2.89 Å and in none of the Co1–Co1 pairs at 2.92 Å. That leaves out the Co atoms with smaller moments.", "This is the lowest state found from 76 collinear starts. The list's distances and energies, per magnetic atom, are from rougher runs with fewer k-points, on the structure relaxed from parallel spins. With the two compared states relaxed and with the full k-points, this state lies 55 meV per magnetic atom below parallel spins. The list leaves out further states, from −29 up. The atoms that count as magnetic here are all of the Gd and 8/11 of the Co."]}}